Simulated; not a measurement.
{"what": "Decomposition of cyclo[C(CHCH2)CHCHCHCHCH] in the gas", "formula": "C8H8", "about": "The first step by which one uncharged molecule falls into two, in the gas, which competes with atomic layer deposition. Routes of several steps, chains of radicals, reactions between molecules and those on surfaces weren't searched, and any of them can be far faster. The molecule is a precursor, a co-reactant or a possible by-product of a cycle that deposits a conductor, and may never have been made. Formulas show which atoms are joined, and no multiple bonds.", "method": {"program": "The DFT code, in Gaussian basis sets, with all electrons and scalar relativity (X2C), but for the values that are marked as in plane waves.", "search": "The learned potential OrbMol-v2 searched each species' shapes, conformers and spins. It also ranked the breaking of every bond outside a ring, and the usual eliminations, in which an atom or group moves through a ring of up to six to another that then leaves. It sought the saddles of up to six with low products. DFT followed the loss of each ligand from a metal, and what the potential found likeliest of the rest. Retro-ene steps, those that break two bonds of a ring, and most within one alkyl group weren't searched.", "structures": "The lowest few forms of each low spin, and the saddles, were relaxed in PBE0-D3(BJ), which also gave the harmonic vibrations. That used x2c-TZVPPall on C and H, and the energies' basis on other atoms.", "energies": "Single points on those structures, each with a search for lower electronic states, in x2c-TZVPPall (quadruple zeta from K on) with added diffuse functions, and with no counterpoise correction. Open shells are unrestricted, and so is a singlet where that lowers it. Each species has the spin that is lowest in ωB97M-V, which is the main method, and a saddle has the molecule's. ωB97M(2) is a double hybrid, which can fail badly for a partly filled d shell.", "CCSD(T)": "On restricted Hartree–Fock orbitals, in x2c-TZVPPall, plus MP2's change on going to x2c-QZVPPall with added diffuse functions. Hf to Hg instead have cc-pwCVTZ-PP and cc-pwCVQZ-PP, with core potentials. The valence is correlated, with any shells just under it. It isn't extrapolated to a complete basis.", "plane_waves": "Four functionals that are used on metals' surfaces are shown for comparison, and enter no rate. They are PAW single points on the same structures and spins, with 10 Å or more between periodic images, and cutoffs centred on 510 or 570 eV. RPBE has no dispersion, and optB88-vdW is close kin to rev-vdW-DF2, so their agreement shows little.", "thermal_terms": "An ideal gas of rigid rotors with unscaled harmonic vibrations, in one conformer. The entropy of modes under about 100 cm⁻¹ is damped by Grimme's formula. All the methods share these terms, and the spin–orbit shift.", "charges_and_bond_orders": "Intrinsic charges come from the DFT code's own form of intrinsic atomic orbitals, and bond orders are Wiberg–Mayer indices in similar orbitals.", "rates": "A channel with a saddle has transition-state theory's rate, with no tunnelling. One without is a rough ceiling, as no path was calculated: the equilibrium constant, times the rate at which its products would rejoin at every collision of hard spheres 5 Å across. That ceiling and kT/h cap every channel. A barrier to rejoining, a change of spin or the need to line up can make the real rate lower by powers of ten. Each is then slowed to 100 Pa of N2 by Lindemann and Hinshelwood's formula, with strong collisions and harmonic states. They're forward rates alone, and an error of 10 kJ/mol changes one 8-fold at 300 °C. The shared entropies' error can be tenfold too, and isn't in the spread."}, "check_against_measurements": "On 36 measured main-group bond enthalpies (nearly all to H, halogens or alkyls, and none of them to Ga or In), ωB97M-V is off by a mean of 10 kJ/mol (3.1%), and passes the marks that were set beforehand. Against 5 measured rates of silanes' and aluminium alkyls' eliminations at high pressure, the rates were off by a mean factor of 18.1 in ωB97M-V, 19.8 in PBE0-D3(BJ) and 86.0 in r²SCAN-D4. As free-energy barriers, in ωB97M-V, 8 differences between them of over 0.2 eV (0.68 on average) were 29% off, and 100% had the right sign. So ωB97M-V missed our pass mark (tenfold, with differences under 50% off and 85% right in sign). No transition metal's rate was checked, nor the slowing at low pressure.", "searched": {"starts_of_the_molecule": 32, "channels_ranked_by_the_learned_potential": 12, "saddles_sought": 3, "saddles_that_it_found": 0}, "doubts": ["A molecule with a ring or a multiple bond often falls apart fastest by a shift of hydrogen, a retro-ene step or its ring's opening, which the total lacks.", "Some of these results are doubtful; see the notes after them."], "channels": [{"reaction": "cyclo[C(CHCH2)CHCHCHCHCH] → cyclo[C(CCH2)CHCHCHCHCH] + H", "how": "a covalent bond breaks", "products_less_the_molecule": {"enthalpy_at_298_K_kJ_per_mol": {"ωB97M-V": 426.3, "PBE0-D3(BJ)": 410.5, "r²SCAN-D4": 402.0, "ωB97M(2)": 433.6, "CCSD(T)": 431.9}, "agreement": "They agree on its sign, and span 32 kJ/mol, or 7% of ωB97M-V's.", "the_same_in_plane_waves": {"rev-vdW-DF2": 413.3, "r²SCAN+rVV10": 402.3, "optB88-vdW": 410.8, "RPBE": 388.4}, "PBE0-D3(BJ)_entropy_at_298_K_and_1_bar_J_per_mol_K": 118}, "ceiling_on_the_forward_rate_at_300_°C": {"log10_per_s_in_100_Pa_of_N2": {"ωB97M-V": -21.9, "PBE0-D3(BJ)": -20.5, "r²SCAN-D4": -19.7, "ωB97M(2)": -22.6, "CCSD(T)": -22.4}, "in_ωB97M-V": {"at_high_pressure": {"log10_per_s": -21.9, "Arrhenius_energy_kJ_per_mol": 430, "log10_of_the_prefactor_per_s": 17.2}, "log10_of_the_share_of_10_Pa_of_this_reactant_that_this_step_alone_would_split_at_equilibrium": -14.2}}}, {"reaction": "cyclo[C(CHCH2)CHCHCHCHCH] → cyclo[C(CHCH)CHCHCHCHCH] + H", "how": "a covalent bond breaks", "products_less_the_molecule": {"enthalpy_at_298_K_kJ_per_mol": {"ωB97M-V": 464.6, "PBE0-D3(BJ)": 449.7, "r²SCAN-D4": 442.1, "ωB97M(2)": 466.5, "CCSD(T)": 463.2}, "agreement": "They agree on its sign, and span 24 kJ/mol, or 5% of ωB97M-V's.", "the_same_in_plane_waves": {"rev-vdW-DF2": 458.3, "r²SCAN+rVV10": 441.8, "optB88-vdW": 454.5, "RPBE": 435.2}, "PBE0-D3(BJ)_entropy_at_298_K_and_1_bar_J_per_mol_K": 117}, "ceiling_on_the_forward_rate_at_300_°C": {"log10_per_s_in_100_Pa_of_N2": {"ωB97M-V": -25.4, "PBE0-D3(BJ)": -24.1, "r²SCAN-D4": -23.4, "ωB97M(2)": -25.6, "CCSD(T)": -25.3}, "in_ωB97M-V": {"at_high_pressure": {"log10_per_s": -25.4, "Arrhenius_energy_kJ_per_mol": 468, "log10_of_the_prefactor_per_s": 17.2}, "log10_of_the_share_of_10_Pa_of_this_reactant_that_this_step_alone_would_split_at_equilibrium": -16.0}}}, {"reaction": "cyclo[C(CHCH2)CHCHCHCHCH] → cyclo[C(CCH)CHCHCHCHCH] + H2", "how": "an elimination", "products_less_the_molecule": {"enthalpy_at_298_K_kJ_per_mol": {"ωB97M-V": 177.4, "PBE0-D3(BJ)": 193.9, "r²SCAN-D4": 182.1, "ωB97M(2)": 172.7, "CCSD(T)": 171.4}, "agreement": "They agree on its sign, and span 22 kJ/mol, or 13% of ωB97M-V's.", "the_same_in_plane_waves": {"rev-vdW-DF2": 168.5, "r²SCAN+rVV10": 182.7, "optB88-vdW": 165.1, "RPBE": 158.7}, "PBE0-D3(BJ)_entropy_at_298_K_and_1_bar_J_per_mol_K": 117}, "saddle": "In 48 tries the learned potential found no saddle that joins these, which doesn't show that there is none. It has no rate."}], "these_channels_together": {"conditions": "10 Pa of the vapour in 100 Pa of N2. In ωB97M-V at 300 °C the fastest is cyclo[C(CHCH2)CHCHCHCHCH] → cyclo[C(CCH2)CHCHCHCHCH] + H, which has only a ceiling. It's for single molecules, with no oligomer counted.", "fastest_of_them_at_300_°C": "the same in every method", "log10_of_the_ceiling_on_the_forward_rate_per_s": {"100 °C": {"ωB97M-V": -42.8, "PBE0-D3(BJ)": -40.6, "r²SCAN-D4": -39.4, "ωB97M(2)": -43.9, "CCSD(T)": -43.6}, "200 °C": {"ωB97M-V": -30.2, "PBE0-D3(BJ)": -28.5, "r²SCAN-D4": -27.5, "ωB97M(2)": -31.0, "CCSD(T)": -30.8}, "300 °C": {"ωB97M-V": -21.9, "PBE0-D3(BJ)": -20.5, "r²SCAN-D4": -19.7, "ωB97M(2)": -22.6, "CCSD(T)": -22.4}, "400 °C": {"ωB97M-V": -16.1, "PBE0-D3(BJ)": -14.9, "r²SCAN-D4": -14.2, "ωB97M(2)": -16.7, "CCSD(T)": -16.5}}, "spread_across_methods_in_powers_of_ten": {"100 °C": 4.4, "200 °C": 3.5, "300 °C": 2.9, "400 °C": 2.4}, "°C_at_which_the_ceiling_on_the_forward_rate_reaches_0.01_per_s": {"ωB97M-V": "over 800", "PBE0-D3(BJ)": "over 800", "r²SCAN-D4": "over 800", "ωB97M(2)": "over 800", "CCSD(T)": "over 800"}, "°C_at_which_cyclo[C(CHCH2)CHCHCHCHCH] → cyclo[C(CCH2)CHCHCHCHCH] + H_alone_would_split_1%_of_10_Pa_of_its_reactant_at_equilibrium": {"ωB97M-V": "over 800", "PBE0-D3(BJ)": "over 800", "r²SCAN-D4": "over 800", "ωB97M(2)": "over 800", "CCSD(T)": "over 800"}}, "species": [{"species": "cyclo[C(CHCH2)CHCHCHCHCH]", "spin_in_ωB97M-V": "singlet", "in_PBE0-D3(BJ)": {"bond_lengths_Å": {"C–H": [1.08, 1.09], "C–C": [1.33, 1.38, 1.39, 1.4, 1.46]}, "dipole_moment_D": 0.19, "highest_filled_level_eV": -6.61, "orbital_gap_eV": 5.45, "zero_point_energy_kJ_per_mol": 351.4, "entropy_at_298_K_J_per_mol_K": 340, "atoms_Å": "C 0.000 0.000 0.000; H 0.173 0.319 1.021; H 0.204 0.726 -0.776; C -0.441 -1.217 -0.306; H -0.590 -1.460 -1.354; C -0.761 -2.302 0.622; C -1.212 -3.517 0.107; H -1.315 -3.627 -0.967; C -1.528 -4.577 0.941; H -1.876 -5.512 0.517; C -1.399 -4.441 2.314; H -1.644 -5.267 2.971; C -0.950 -3.237 2.842; H -0.846 -3.123 3.915; C -0.635 -2.181 2.008; H -0.287 -1.250 2.439"}}, {"species": "cyclo[C(CCH2)CHCHCHCHCH]", "spin_in_ωB97M-V": "doublet", "in_PBE0-D3(BJ)": {"bond_lengths_Å": {"C–H": [1.08, 1.09], "C–C": [1.29, 1.37, 1.38, 1.39, 1.42]}, "atoms_Å": "C 0.000 0.000 0.000; H -0.408 0.953 0.337; H 0.999 0.033 -0.434; C -0.663 -1.105 0.109; C -1.365 -2.271 0.226; C -2.229 -2.716 -0.814; H -2.322 -2.112 -1.708; C -2.930 -3.892 -0.683; H -3.583 -4.213 -1.485; C -2.811 -4.670 0.468; H -3.367 -5.594 0.561; C -1.969 -4.251 1.497; H -1.873 -4.853 2.393; C -1.257 -3.079 1.392; H -0.604 -2.755 2.192"}}, {"species": "H", "spin_in_ωB97M-V": "doublet"}, {"species": "cyclo[C(CHCH)CHCHCHCHCH]", "spin_in_ωB97M-V": "doublet", "in_PBE0-D3(BJ)": {"bond_lengths_Å": {"C–H": [1.08, 1.09], "C–C": [1.31, 1.38, 1.39, 1.4, 1.47]}, "atoms_Å": "C 0.000 0.000 0.000; H 0.592 0.888 -0.151; C -1.193 -0.435 -0.323; H -1.833 0.230 -0.913; C -1.785 -1.731 0.017; C -1.089 -2.683 0.764; H -0.084 -2.457 1.100; C -1.672 -3.898 1.071; H -1.119 -4.627 1.651; C -2.961 -4.187 0.639; H -3.415 -5.140 0.882; C -3.661 -3.249 -0.102; H -4.666 -3.465 -0.443; C -3.076 -2.031 -0.410; H -3.626 -1.298 -0.991"}}, {"species": "cyclo[C(CCH)CHCHCHCHCH]", "spin_in_ωB97M-V": "singlet", "in_PBE0-D3(BJ)": {"bond_lengths_Å": {"C–H": [1.06, 1.08], "C–C": [1.2, 1.38, 1.39, 1.4, 1.42]}, "atoms_Å": "C 0.000 0.000 0.000; H -1.030 0.089 0.249; C 1.164 -0.100 -0.282; C 2.543 -0.219 -0.615; C 3.000 -1.314 -1.352; H 2.293 -2.070 -1.666; C 4.341 -1.425 -1.675; H 4.685 -2.278 -2.246; C 5.241 -0.450 -1.268; H 6.290 -0.541 -1.522; C 4.794 0.640 -0.536; H 5.493 1.403 -0.216; C 3.455 0.759 -0.209; H 3.100 1.607 0.362"}}, {"species": "H2", "spin_in_ωB97M-V": "singlet", "in_PBE0-D3(BJ)": {"bond_lengths_Å": {"H–H": [0.74]}, "atoms_Å": "H 0.000 0.000 0.000; H -0.017 0.678 -0.309"}}], "relaxed_again_in_plane_waves": {"method": "From the same search, relaxed in rev-vdW-DF2 with the spin held, and with vibrations by finite differences. Its entropy is harmonic, at 1 bar, with softer modes raised to 50 cm⁻¹.", "species": [{"species": "cyclo[C(CHCH2)CHCHCHCHCH]", "in_rev-vdW-DF2": {"spin": "singlet", "entropy_at_298_K_J_per_mol_K": 347, "wavenumbers_cm⁻¹_(imaginary_as_negative)": "40 198 232 395 429 440 546 616 636 685 772 772 821 892 898 953 970 992 992 1014 1030 1084 1151 1170 1202 1288 1320 1343 1411 1442 1486 1572 1597 1636 3040 3060 3069 3077 3086 3094 3103 3141"}}]}, "notes_on_the_results": {"doubts": ["The total lacks cyclo[C(CHCH2)CHCHCHCHCH] → cyclo[C(CCH)CHCHCHCHCH] + H2, which has no rate but may be faster."]}, "run_times": ["search over shapes, conformers and spins, with the learned potential OrbMol-v2, 5 runs (2 to 16 atoms): 13 to 48 s each on 4 vCPUs (AMD EPYC).", "rev-vdW-DF2 relaxations and vibrations in plane waves, in the DFT code (16 atoms): 1,373 s on 8 vCPUs (AMD EPYC).", "single points in four functionals in plane waves, in the DFT code, 7 runs (1 to 16 atoms): 44 to 255 s each on 8 vCPUs (AMD EPYC).", "PBE0-D3(BJ) relaxations and vibrations, in the DFT code, 4 runs (14 to 16 atoms): 38 to 91 s each on 8 vCPUs (AMD EPYC).", "single points in four functionals, with PBE0's charges and bond orders, in the DFT code, 4 runs (14 to 16 atoms): 39 to 60 s each on 8 vCPUs (AMD EPYC).", "survey of the ways to fall apart, with the learned potential OrbMol-v2 (16 atoms): 33 s on 4 vCPUs (AMD EPYC).", "CCSD(T) in a triple-zeta basis, and MP2 in a quadruple-zeta one, in the DFT code, 4 runs (14 to 16 atoms): 60 to 701 s each on 16 vCPUs (AMD EPYC).", "PBE0-D3(BJ) relaxations and vibrations, in the DFT code, 2 runs (1 to 2 atoms): 3 to 4 s each on 4 vCPUs (AMD EPYC).", "single points in four functionals, with PBE0's charges and bond orders, in the DFT code, 2 runs (1 to 2 atoms): 4 to 6 s each on 4 vCPUs (AMD EPYC).", "CCSD(T) in a triple-zeta basis, and MP2 in a quadruple-zeta one, in the DFT code, 2 runs (1 to 2 atoms): 2 to 3 s each on 4 vCPUs (AMD EPYC).", "search for a saddle point, with the learned potential OrbMol-v2, 3 runs (16 atoms): 172 to 288 s each on 4 vCPUs (AMD EPYC)."]}